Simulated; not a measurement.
{"material": "amorphous Hf₇₆Ti₂₄ oxide", "family": "optical oxide films and glasses", "design": {"base": "Hf", "second": "Ti", "second_percent": 24, "third": null, "third_percent": 0, "fourth": null, "fourth_percent": 0}, "nominal_atomic_percent": {"Hf": 25.33, "O": 66.67, "Ti": 8.0}, "method": "One cell of this glass, which learned potentials quenched from the melt and DFT then relaxed. One cell's values scatter about the glass's. Springs kept the hot anions from pairing. So fast a quench leaves more disorder than a real glass has, and the composition may really crystallise or unmix. VASP then calculated the cells in r²SCAN+rVV10 at one k-point, without spin. A learned potential proposes how the ions follow a strain or a field, and directions in which it slides are pinned. That can leave one cell's modulus a fifth too high. The moduli are Voigt's averages, an upper bound. Neighbours are counted within 1.32 times the cation's usual distance to its three nearest anions, and their means are over the cations. The mean bond length averages each kind of bond's median. The formation energy is from the elements' crystals and molecules, with no correction. The electrons' responses are plain r²SCAN's. The spectrum is of independent electrons on a finer mesh, with the empty bands raised by HSE06's shift. Tauc's line is fitted where α is 30,000 to 200,000 per cm, and no gap is given where it ends well below the cells' lowest transitions. The index is at 633 nm, from ε∞ in a finite field, with that spectrum's dispersion.", "check_against_measurements": {"summary": "Against measurements on dense films and bulk glasses of oxides and oxynitrides, this method's mean error, and its root-mean-square error in a change, were: density 1% low and 5% (45 cases); Young's modulus 18% low and 21% (29 cases); index 1% high and 3% (34 cases); dielectric constant κ 3% low and 37% (76 cases); Tauc gap 13% low and 23% (31 cases, and 1 with no value). Over amorphous materials of all sorts, they were 1% high and 2% for 50 bond lengths, and 1% high and 13% for 53 coordination numbers. No formation energy or thermal conductivity was compared.", "properties": {"density": {"bar": "met", "least_change_taken_as_resolved": "12%"}, "Young's modulus": {"bar": "missed, with an error in a change of 21% (23% among films), against a bar of 11% and 64% for predicting no change", "least_change_taken_as_resolved": "26%"}, "refractive index": {"bar": "missed, with an error in a change of 4.1% among films, against a bar of 3.5% and 19% for predicting no change", "least_change_taken_as_resolved": "7%"}, "dielectric constant κ": {"bar": "missed, with an error in a change of 37% (45% among films), against a bar of 15% and 90% for predicting no change", "least_change_taken_as_resolved": "57%"}, "Tauc gap": {"bar": "missed, with an error in a change of 23%, against a bar of 9% and 39% for predicting no change", "least_change_taken_as_resolved": "26%"}, "mean bond length": {"bar": "missed, with an error in a change of 2.7% among films, against a bar of 2% and 22% for predicting no change", "least_change_taken_as_resolved": "4%"}, "mean coordination number": {"bar": "missed, with an error in a change of 13% (15% among films), against a bar of 10% and 69% for predicting no change", "least_change_taken_as_resolved": "17%"}}}, "atoms_in_the_cell": {"Hf": 25, "O": 66, "Ti": 8}, "density_g_per_cm3": 8.143, "youngs_modulus_gpa": 141.674, "mean_coordination": 6.303, "mean_bond_length_angstrom": 2.074, "formation_energy_ev_per_atom": -3.636, "static_dielectric_constant": 19.837, "refractive_index": 2.157, "tauc_gap_ev": 4.302, "bulk_modulus_gpa": 125.983, "shear_modulus_gpa": 53.968, "electronic_dielectric_constant": 4.486, "hse06_gap_between_levels_at_gamma_ev": 4.218, "failures": [], "structure_from_the_learned_potential": {"cubic_cell_side_angstrom": 10.665, "positions_angstrom": {"Hf": [[5.245, 4.207, 2.832], [2.925, 2.818, 0.498], [3.295, 4.068, 7.83], [6.892, 8.961, 7.969], [4.881, 6.863, 5.177], [0.833, 8.744, 9.736], [1.146, 1.419, 8.275], [5.307, 1.179, 8.363], [3.502, 9.41, 3.886], [3.871, 1.545, 5.257], [9.614, 6.221, 9.407], [0.628, 0.604, 4.754], [9.96, 5.639, 3.989], [9.833, 3.414, 6.678], [8.138, 4.008, 0.719], [7.659, 8.915, 4.462], [7.954, 6.147, 6.448], [0.028, 8.784, 2.798], [0.647, 4.995, 1.371], [0.657, 0.84, 1.287], [5.864, 6.187, 10.227], [8.804, 0.831, 9.522], [3.089, 9.605, 7.289], [10.168, 8.946, 6.858], [4.782, 0.545, 1.503]], "O": [[7.766, 5.557, 9.958], [2.659, 10.576, 5.404], [8.524, 7.614, 7.77], [0.956, 6.709, 10.619], [1.543, 8.328, 6.422], [0.454, 6.892, 2.764], [3.583, 7.408, 3.53], [6.1, 5.299, 6.183], [10.056, 4.57, 10.52], [3.381, 6.0, 6.44], [3.425, 1.084, 7.348], [1.212, 3.107, 6.877], [7.292, 0.664, 7.984], [9.269, 7.889, 10.635], [7.445, 9.706, 9.791], [0.209, 1.233, 10.071], [4.176, 6.838, 0.647], [10.167, 0.791, 2.968], [1.971, 10.246, 8.924], [9.552, 1.719, 5.418], [4.115, 8.629, 5.751], [9.072, 0.148, 0.828], [0.764, 4.345, 3.422], [4.245, 5.237, 9.278], [0.694, 9.419, 0.954], [7.877, 2.564, 2.239], [6.23, 4.662, 1.082], [8.948, 7.219, 4.985], [5.774, 1.334, 6.093], [8.816, 4.639, 5.253], [2.542, 2.75, 9.19], [1.83, 5.368, 8.467], [1.057, 2.902, 1.304], [5.711, 6.117, 3.381], [9.231, 5.051, 2.229], [5.847, 8.65, 3.691], [5.837, 3.172, 4.364], [5.224, 3.198, 7.956], [3.401, 4.631, 3.611], [4.47, 2.651, 1.79], [2.652, 0.884, 1.089], [1.62, 9.993, 3.264], [5.006, 9.813, 7.996], [2.017, 2.209, 4.398], [6.024, 7.366, 8.701], [10.006, 9.765, 8.713], [8.641, 8.842, 2.623], [3.751, 3.477, 5.918], [2.552, 4.828, 0.687], [4.441, 0.561, 3.591], [2.704, 7.854, 8.94], [4.819, 1.233, 10.249], [9.253, 5.086, 7.719], [0.563, 0.13, 6.736], [10.243, 9.421, 4.746], [7.684, 2.895, 6.647], [7.957, 2.458, 10.191], [6.617, 7.774, 5.985], [7.597, 0.322, 4.244], [9.801, 2.005, 8.077], [6.575, 7.698, 0.977], [0.823, 5.525, 5.646], [8.215, 9.791, 6.356], [6.703, 10.65, 1.663], [0.214, 7.377, 8.165], [4.154, 9.291, 1.835]], "Ti": [[2.779, 6.312, 9.989], [2.109, 4.086, 4.673], [1.672, 6.549, 6.963], [8.181, 0.868, 2.435], [7.813, 1.058, 6.004], [6.01, 3.433, 6.199], [7.971, 8.934, 0.717], [4.99, 7.623, 2.182]]}}, "structure_relaxed_by_dft": {"cubic_cell_side_angstrom": 10.637, "positions_angstrom": {"Hf": [[5.235, 4.19, 2.822], [2.95, 2.792, 0.468], [3.291, 4.082, 7.804], [6.872, 8.933, 7.933], [4.861, 6.84, 5.171], [0.82, 8.726, 9.724], [1.143, 1.421, 8.25], [5.296, 1.185, 8.348], [3.482, 9.378, 3.881], [3.863, 1.537, 5.245], [9.606, 6.194, 9.374], [0.625, 0.607, 4.744], [9.929, 5.626, 3.967], [9.806, 3.408, 6.649], [8.117, 4.0, 0.702], [7.65, 8.891, 4.448], [7.938, 6.138, 6.436], [0.024, 8.763, 2.783], [0.661, 4.957, 1.362], [0.657, 0.854, 1.295], [5.857, 6.166, 10.198], [8.791, 0.823, 9.494], [3.083, 9.58, 7.281], [10.14, 8.928, 6.831], [4.758, 0.54, 1.51]], "O": [[7.76, 5.547, 9.929], [2.65, 10.545, 5.396], [8.516, 7.596, 7.757], [0.961, 6.682, 10.597], [1.542, 8.307, 6.387], [0.451, 6.873, 2.749], [3.572, 7.376, 3.53], [6.082, 5.288, 6.168], [10.038, 4.539, 10.482], [3.368, 5.978, 6.433], [3.414, 1.079, 7.339], [1.208, 3.097, 6.813], [7.286, 0.669, 7.96], [9.27, 7.881, 10.591], [7.422, 9.681, 9.761], [0.208, 1.223, 10.046], [4.167, 6.826, 0.646], [10.124, 0.794, 2.966], [1.95, 10.217, 8.896], [9.523, 1.708, 5.407], [4.109, 8.604, 5.744], [9.052, 0.13, 0.83], [0.758, 4.321, 3.416], [4.235, 5.223, 9.256], [0.702, 9.395, 0.958], [7.832, 2.57, 2.245], [6.202, 4.646, 1.063], [8.935, 7.206, 4.978], [5.752, 1.321, 6.098], [8.783, 4.632, 5.234], [2.511, 2.759, 9.145], [1.811, 5.362, 8.449], [1.067, 2.888, 1.296], [5.707, 6.097, 3.384], [9.215, 5.017, 2.209], [5.827, 8.63, 3.68], [5.804, 3.141, 4.353], [5.214, 3.193, 7.941], [3.4, 4.611, 3.614], [4.455, 2.63, 1.814], [2.647, 0.871, 1.094], [1.607, 9.977, 3.259], [4.997, 9.793, 7.995], [2.02, 2.194, 4.369], [6.021, 7.321, 8.646], [9.971, 9.752, 8.687], [8.613, 8.809, 2.612], [3.753, 3.464, 5.911], [2.572, 4.798, 0.687], [4.429, 0.551, 3.579], [2.701, 7.841, 8.926], [4.753, 1.304, 10.23], [9.23, 5.071, 7.697], [0.561, 0.13, 6.714], [10.203, 9.402, 4.728], [7.659, 2.888, 6.62], [7.921, 2.442, 10.162], [6.607, 7.758, 5.963], [7.571, 0.323, 4.232], [9.778, 2.014, 8.057], [6.566, 7.664, 0.966], [0.805, 5.508, 5.63], [8.19, 9.755, 6.337], [6.682, 10.62, 1.645], [0.226, 7.371, 8.138], [4.13, 9.257, 1.829]], "Ti": [[2.777, 6.302, 9.98], [2.094, 4.063, 4.668], [1.651, 6.535, 6.946], [8.148, 0.871, 2.429], [7.785, 1.061, 5.995], [5.981, 3.435, 6.179], [7.955, 8.909, 0.707], [4.987, 7.605, 2.182]]}}, "run_times": ["melt and quench on the learned potential PET-MAD-S 1.6, 6 runs (99 to 102 atoms): 7,984 to 8,652 s each on 4 vCPUs (AMD EPYC).", "r²SCAN+rVV10 relaxation in VASP, 6 runs (99 to 102 atoms): 374 to 1,021 s each on 16 vCPUs (AMD EPYC, Intel Xeon).", "r²SCAN response to a field in VASP, 4 runs (99 to 102 atoms): 956 to 2,204 s each on 16 vCPUs (AMD EPYC, Intel Xeon).", "r²SCAN+rVV10 force constants in VASP, 4 runs (99 to 102 atoms): 740 to 1,747 s each on 16 vCPUs (AMD EPYC, Intel Xeon).", "r²SCAN+rVV10 elastic constants in VASP, 6 runs (99 to 102 atoms): 1,173 to 2,458 s each on 16 vCPUs (AMD EPYC, Intel Xeon).", "HSE06 levels in VASP, 4 runs (99 to 102 atoms): 217 to 333 s each on 16 vCPUs (AMD EPYC, Intel Xeon).", "r²SCAN optical spectrum in VASP, 4 runs (99 to 102 atoms): 573 to 1,189 s each on 16 vCPUs (AMD EPYC, Intel Xeon)."]}